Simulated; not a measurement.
{"formula": "CaGe2O5", "space_group": "Pbam", "property": "point defect", "of": {"defect": "interstitial Ca"}, "method": {"name": "r²SCAN supercell at one k-point, searched from several starting structures in PBEsol, relaxed in VASP, given its energies by single points in our DFT code, corrected for its size, and set against HSE06's band edges", "program": "VASP 6.6.1 for the supercells' structures, with our DFT code for their energies, our DFT code for the band edges and the permittivity, and pydefect 0.10.1 for the correction", "known_error": "This sort of defect wasn't checked systematically, but donors' levels deeper than 0.1 eV were 0.4 eV from measured ones on average, and anion vacancies' 0.6 eV; formation energies were 0.5 eV off for Schottky and Frenkel pairs, nearly all in halides, and a like calculation of neutral oxygen vacancies was 0.8 eV off. All those tests but the oxygen vacancies' had VASP's energies for the supercells, and not our DFT code's. The cells weren't relaxed again in our DFT code, which would usually change the energies only slightly."}, "notes": ["Charges from +2 to 0 were calculated, in a supercell of 128 atoms whose images lie 11.4 Å apart. There, at one mean-value k-point, away from Γ, VASP relaxed six defect structures with PBEsol, and then, with r²SCAN, the best at each charge that the defect held. A relaxation stops, often at its first step in the second functional, once it is predicted to gain under 4 meV more in the first or 8 meV in the second, and that gain is counted. One that runs out of steps may have up to 50 meV left. The size correction (after Kumagai and Oba) uses a static permittivity of 9.2 to 10.8 by axis.", "Only its likeliest places were calculated, so a lower one may have been missed. Only the nearest neighbours are listed, so longer bonds may be left out. HSE06 often makes so wide a gap too narrow, by a few tenths of an eV or, in the widest, by over 2 eV, so levels may lie further from one edge or both than is given, and one just inside the true gap may be missed. The edges' error also passes into the formation energies of charged states, and of those with a shallow or localised carrier.", "The remaining notes are on the crystal's structure and ground state.", "The measured crystal that matches it was made under high pressure, and may be only metastable at normal pressure.", "The gap in r²SCAN is typically 20 to 30% too narrow, by our tests."], "caution": "Some of these results are doubtful; see the notes after them.", "structure": {"cell": {"a": 7.314, "b": 8.294, "c": 5.722}, "sites": [["Ca", "4g", 0.1352, 0.3337, 0], ["Ge", "4e", 0, 0, 0.2466], ["Ge", "4h", 0.1086, 0.6458, 0.5], ["O", "4f", 0, 0.5, 0.2918], ["O", "4g", 0.1573, 0.0552, 0], ["O", "4h", 0.1567, 0.0719, 0.5], ["O", "8i", 0.1057, 0.7926, 0.2602]], "relaxed_in": "r²SCAN", "starting_structure": "a measured one from the Crystallography Open Database"}, "values": {"host_band_gap_eV": 4.88, "stable_charges": [2, 1], "further_charges_may_be_stable": true, "transition_levels": [{"charges": "+2/+1", "above_valence_band_eV": null, "below_conduction_band_eV": null}], "formation_energy_with_fermi_level_at_valence_band_top_eV": {"+2": -1.17, "+1": null}, "formation_energy_with_fermi_level_in_mid_gap_eV": 3.71, "growth_for_these_energies": {"favours_the_defect": "most", "chemical_potentials_from_elements_at_0_K_eV": {"Ca": -4.28}, "in_equilibrium_with": ["elemental Ge", "solid CaGeO₃ from the Materials Project"]}, "opposite_growth": {"chemical_potentials_from_elements_at_0_K_eV": {"Ca": -6.27}, "in_equilibrium_with": ["O₂ gas at 1000 K and 1 bar", "solid GeO₂ from the Materials Project"], "adds_to_formation_energy_eV": 2.0}, "unpaired_electrons": {"+2": 0, "+1": 1}}, "ground_state": {"method": "r²SCAN", "program": "our DFT code", "energy_above_hull_meV_per_atom": 0, "magnetic_order": "none"}, "notes_on_the_results": {"notes": ["Aligned by the mean electrostatic potential, HSE06's valence-band top lies 0.79 eV below r²SCAN's, and its conduction-band bottom 0.33 eV above r²SCAN's, whose gap is 3.76 eV with the supercell's settings. Unless it is said below, a deep level stays put while those edges move, so its depth changes by that edge's shift.", "The formation energies and levels are from single points in our DFT code with r²SCAN, at the same k-point, on the structures that VASP relaxed: the perfect cell's and the defect's at charges of +2, +1 and 0, and also as the trapped electron distorts it. The elements' energies are our DFT code's too, as the chemical potentials are. The structures, the spins, the orbitals that decide which states count, the band masses and the relaxation that follows a capture are VASP's. So are r²SCAN's own gap and band edges above.", "It isn't known whether the defect can turn negative.", "At a charge of +2, it has 8 O at 2.20 to 2.59 Å and 2 Ge at 2.40 to 2.52 Å. At a charge of +1 the defect has the localised electron. 37% of its orbital is on one Ge, with 48% in all on four O nearby. The Ge's 5 bonds to O, of 1.80 to 1.92 Å, lengthen by between 0.03 and 0.24 Å. The Ge moves 0.25 Å relative to those neighbours.", "From its element at 0 K, whatever else that would form, it costs 4.28 eV less.", "The following capture's numbers are only for information, and aren't settled, since the energy of one of its two charges isn't. At a charge of +1 the defect can capture a hole from the valence-band top, which frees 3.77 eV. The atoms then move, by 2.9 amu^½ Å in mass-weighted distance, and give 1.71 eV to phonons, so the emission peaks at 2.05 eV. Of that relaxation, 0.29 eV is the correction for the cell's size, mostly for the ions' polarisation beyond it. The motion and its forces are only those within the cell. By the forces that set off that motion, the phonons' mean energy is 56 meV, and so the Huang–Rhys factor is 31. That makes the band 0.73 eV wide at half its height in the cold, and 0.82 eV at 300 K. The two states' parabolas cross 0.61 eV up, which is the classical barrier to capture without light. Any error in HSE06's gap passes into these energies.", "These further numbers aren't settled. A state at a charge of 0 isn't counted, since this method can't put a further, loosely held electron on the same footing as the trapped first one. If it is counted, then by r²SCAN's own states, at +2, +1 and 0, without the trapped one, (+1/0) lies 0.25 eV inside the conduction band. A carrier in a wide orbital is counted from its band edge there, and moves with it from r²SCAN to HSE06. The energy of so spread an electron depends on the cell. At its one k-point, the perfect crystal's lowest empty level lies 0.55 eV above the conduction-band bottom.", "At a charge of +1 the electron is loosely trapped. In our tests such ones came out up to 1.1 eV deeper than in HSE06, so that charge's energy and levels aren't settled. Whether a charge more negative than +1 is stable isn't known, since that turns on an energy that this method can't give.", "These numbers aren't settled, and are only for information. With the Fermi level at the valence-band top, the formation energy came out at 2.60 eV at a charge of +1 and 7.43 eV or less at 0. A bound isn't a run's energy, but that of the next charge with a weakly bound carrier added. A localised carrier's energy is from an orbital of the distorted cell without it, and moves with its band edge from r²SCAN to HSE06. Counted from the valence-band top, the runs put the level (+2/+1) at 3.77 eV.", "O₂ is taken as no richer than at 1000 K and 1 bar, and all else is at 0 K. With the Fermi level less than 0.58 eV above the valence-band top its energy is below zero, so it would form until it had pushed the Fermi level back."]}, "run_times": {"this_property": ["Our DFT code, r²SCAN single point, 6 runs: from 15 s (32 atoms, 24 k-points) to 87 s (129 atoms, 1 k-point, spin-polarised, charged cell) on 4 vCPUs, summing to 5.3 min.", "Our DFT code, HSE06 single point with band energies (32 atoms, 16 k-points, bands at 1 k-point): 75 s on 16 vCPUs (AMD EPYC).", "Our DFT code, r²SCAN single point with band energies, 2 runs (32 atoms, 60 k-points): 20 s (bands at 4 k-points) and 68 s (bands at 14 k-points) on 4 vCPUs.", "Our DFT code, r²SCAN DFPT Γ-point phonons, permittivity and Born charges with their ground state (32 atoms, 24 k-points, further k-points of its own for the field's response): 90 s on 16 vCPUs (AMD EPYC).", "pydefect, finite-size charge corrections, 13 runs: 2 to 4 s each on 4 vCPUs, summing to 37 s.", "Its runs, timed or not, include those on the perfect crystal, and any on an element, but not those behind its hull of competing phases."]}}